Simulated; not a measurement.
{"series": "Core levels of the products of the adsorption of AlMe3 on the hydroxylated (100) faces of Si and Ge", "what_changes": "the share of Ge", "about": "These values are gathered from the members' own records, and the series may have further members that aren't given here. A pair of members is compared in the methods that have both. The methods disagree on it if two put it in opposite orders, each by more than any stated margin, and it's otherwise too close to tell if one is within that margin. Signs are counted likewise. A percentage is null where the mean size is within the margin. Agreement between methods doesn't show that they're right.", "quantities": [{"quantity": "Al 2p3/2 binding energy from the clean face's vacuum level, in eV", "methods_and_checks": ["Plane-wave PAW DFT in VASP 6.6.1, as the difference of total energies with and without a core hole, corrected on a surface for the hole's periodic images. Each functional takes the same structure, which r²SCAN+rVV10 in our DFT code relaxed, mostly from a learned potential's proposal. Each element's binding energies are tied to one measured line, so the functionals' agreement on their size shows little, and it's their changes between members that test them. The runs have a frozen core, and on our test molecules r²SCAN's 2p shifts of Al, Si, P and S were on average 6 to 7% larger than all-electron PySCF's, by up to 0.6 eV, and some metals' were off by as large a share or more. A small shift whose initial- and final-state parts nearly cancel can be off by a larger one. A member with unlike atoms of an element gives the sort that its note names. Unless the quantity names an element, that atom can be of another element from one member to the next, as the one that binds comes first. Outside metals each face has its own zero, its vacuum level, so a change of binding energy between faces includes that of their potentials, and spectra wouldn't show it as it stands. Members can differ in their site and coverage, and their own records have the known errors."], "members": [{"member": "Si(100)-(2×1), with one OH and one H on each dimer, and every OH on the same side of the row", "note": "2p3/2 of Al in C2H6Al, bonded to 2 C, and to 2 O of the surface; its sort is unchecked against measurements", "r²SCAN": 77.6, "HSE06": 77.54, "PBEsol": 77.47}, {"member": "Si₀.₅Ge₀.₅(100), with OH on each dimer's Si and H on its Ge, on alternate sides of the row", "note": "2p3/2 of Al in C2H6Al, bonded to 2 C, and to O of the surface; its sort is unchecked against measurements", "r²SCAN": 77.82, "HSE06": 77.82, "PBEsol": 77.71}], "agreement": {"margin": 0.1, "all methods": {"on_each_member's_sign": {"agree": 2, "disagree": 0}, "on_each_pair's_order": {"agree": 1, "disagree": 0}}, "HSE06 against r²SCAN": {"on_each_member's_sign": {"agree": 2, "disagree": 0}, "on_each_pair's_order": {"agree": 1, "disagree": 0}, "mean_difference": -0.03, "mean_absolute_difference_as_percent_of_the_mean_size": 0.0, "mean_absolute_difference_in_changes_between_members_as_percent_of_their_mean_size": 27.3}, "PBEsol against r²SCAN": {"on_each_member's_sign": {"agree": 2, "disagree": 0}, "on_each_pair's_order": {"agree": 1, "disagree": 0}, "mean_difference": -0.12, "mean_absolute_difference_as_percent_of_the_mean_size": 0.2, "mean_absolute_difference_in_changes_between_members_as_percent_of_their_mean_size": 9.1}}}, {"quantity": "shift from free AlMe3's Al bonded to 3 C, in eV", "methods_and_checks": ["Plane-wave PAW DFT in VASP 6.6.1, as the difference of total energies with and without a core hole, corrected on a surface for the hole's periodic images. Each functional takes the same structure, which r²SCAN+rVV10 in our DFT code relaxed, mostly from a learned potential's proposal. Each element's binding energies are tied to one measured line, so the functionals' agreement on their size shows little, and it's their changes between members that test them. The runs have a frozen core, and on our test molecules r²SCAN's 2p shifts of Al, Si, P and S were on average 6 to 7% larger than all-electron PySCF's, by up to 0.6 eV, and some metals' were off by as large a share or more. A small shift whose initial- and final-state parts nearly cancel can be off by a larger one. A member with unlike atoms of an element gives the sort that its note names. Unless the quantity names an element, that atom can be of another element from one member to the next, as the one that binds comes first. Outside metals each face has its own zero, its vacuum level, so a change of binding energy between faces includes that of their potentials, and spectra wouldn't show it as it stands. Members can differ in their site and coverage, and their own records have the known errors."], "members": [{"member": "Si(100)-(2×1), with one OH and one H on each dimer, and every OH on the same side of the row", "note": "2p3/2 of Al in C2H6Al, bonded to 2 C, and to 2 O of the surface; counted from free AlMe3's Al bonded to 3 C; its sort is unchecked against measurements", "r²SCAN": -1.74, "HSE06": -1.76, "PBEsol": -1.85}, {"member": "Si₀.₅Ge₀.₅(100), with OH on each dimer's Si and H on its Ge, on alternate sides of the row", "note": "2p3/2 of Al in C2H6Al, bonded to 2 C, and to O of the surface; counted from free AlMe3's Al bonded to 3 C; its sort is unchecked against measurements", "r²SCAN": -1.52, "HSE06": -1.48, "PBEsol": -1.61}], "agreement": {"margin": 0.1, "all methods": {"on_each_member's_sign": {"agree": 2, "disagree": 0}, "on_each_pair's_order": {"agree": 1, "disagree": 0}}, "HSE06 against r²SCAN": {"on_each_member's_sign": {"agree": 2, "disagree": 0}, "on_each_pair's_order": {"agree": 1, "disagree": 0}, "mean_difference": 0.01, "mean_absolute_difference_as_percent_of_the_mean_size": 1.8, "mean_absolute_difference_in_changes_between_members_as_percent_of_their_mean_size": 27.3}, "PBEsol against r²SCAN": {"on_each_member's_sign": {"agree": 2, "disagree": 0}, "on_each_pair's_order": {"agree": 1, "disagree": 0}, "mean_difference": -0.1, "mean_absolute_difference_as_percent_of_the_mean_size": 6.1, "mean_absolute_difference_in_changes_between_members_as_percent_of_their_mean_size": 9.1}}}, {"quantity": "C 1s binding energy from the clean face's vacuum level, in eV", "methods_and_checks": ["Plane-wave PAW DFT in VASP 6.6.1, as the difference of total energies with and without a core hole, corrected on a surface for the hole's periodic images. Each functional takes the same structure, which r²SCAN+rVV10 in our DFT code relaxed, mostly from a learned potential's proposal. Each element's binding energies are tied to one measured line, so the functionals' agreement on their size shows little, and it's their changes between members that test them. The runs have a frozen core, and on our test molecules r²SCAN's 2p shifts of Al, Si, P and S were on average 6 to 7% larger than all-electron PySCF's, by up to 0.6 eV, and some metals' were off by as large a share or more. A small shift whose initial- and final-state parts nearly cancel can be off by a larger one. A member with unlike atoms of an element gives the sort that its note names. Unless the quantity names an element, that atom can be of another element from one member to the next, as the one that binds comes first. Outside metals each face has its own zero, its vacuum level, so a change of binding energy between faces includes that of their potentials, and spectra wouldn't show it as it stands. Members can differ in their site and coverage, and their own records have the known errors."], "members": [{"member": "Si(100)-(2×1), with one OH and one H on each dimer, and every OH on the same side of the row", "note": "1s of C in CH3, bonded to 3 H, and to Si of the surface; its sort is unchecked against measurements", "r²SCAN": 288.35, "HSE06": 288.39, "PBEsol": 288.37}, {"member": "Si₀.₅Ge₀.₅(100), with OH on each dimer's Si and H on its Ge, on alternate sides of the row", "note": "1s of C in CH3, bonded to 3 H, and to Si of the surface; its sort is unchecked against measurements", "r²SCAN": 288.54, "HSE06": 288.57, "PBEsol": 288.55}], "agreement": {"margin": 0.1, "all methods": {"on_each_member's_sign": {"agree": 2, "disagree": 0}, "on_each_pair's_order": {"agree": 1, "disagree": 0}}, "HSE06 against r²SCAN": {"on_each_member's_sign": {"agree": 2, "disagree": 0}, "on_each_pair's_order": {"agree": 1, "disagree": 0}, "mean_difference": 0.035, "mean_absolute_difference_as_percent_of_the_mean_size": 0.0, "mean_absolute_difference_in_changes_between_members_as_percent_of_their_mean_size": 5.3}, "PBEsol against r²SCAN": {"on_each_member's_sign": {"agree": 2, "disagree": 0}, "on_each_pair's_order": {"agree": 1, "disagree": 0}, "mean_difference": 0.015, "mean_absolute_difference_as_percent_of_the_mean_size": 0.0, "mean_absolute_difference_in_changes_between_members_as_percent_of_their_mean_size": 5.3}}}, {"quantity": "shift from free AlMe3's C bonded to 3 H and Al, in eV", "methods_and_checks": ["Plane-wave PAW DFT in VASP 6.6.1, as the difference of total energies with and without a core hole, corrected on a surface for the hole's periodic images. Each functional takes the same structure, which r²SCAN+rVV10 in our DFT code relaxed, mostly from a learned potential's proposal. Each element's binding energies are tied to one measured line, so the functionals' agreement on their size shows little, and it's their changes between members that test them. The runs have a frozen core, and on our test molecules r²SCAN's 2p shifts of Al, Si, P and S were on average 6 to 7% larger than all-electron PySCF's, by up to 0.6 eV, and some metals' were off by as large a share or more. A small shift whose initial- and final-state parts nearly cancel can be off by a larger one. A member with unlike atoms of an element gives the sort that its note names. Unless the quantity names an element, that atom can be of another element from one member to the next, as the one that binds comes first. Outside metals each face has its own zero, its vacuum level, so a change of binding energy between faces includes that of their potentials, and spectra wouldn't show it as it stands. Members can differ in their site and coverage, and their own records have the known errors."], "members": [{"member": "Si(100)-(2×1), with one OH and one H on each dimer, and every OH on the same side of the row", "note": "1s of C in CH3, bonded to 3 H, and to Si of the surface; counted from free AlMe3's C bonded to 3 H and Al; its sort is unchecked against measurements", "r²SCAN": -1.1, "HSE06": -1.09, "PBEsol": -1.18}, {"member": "Si₀.₅Ge₀.₅(100), with OH on each dimer's Si and H on its Ge, on alternate sides of the row", "note": "1s of C in CH3, bonded to 3 H, and to Si of the surface; counted from free AlMe3's C bonded to 3 H and Al; its sort is unchecked against measurements", "r²SCAN": -0.91, "HSE06": -0.91, "PBEsol": -0.99}], "agreement": {"margin": 0.1, "all methods": {"on_each_member's_sign": {"agree": 2, "disagree": 0}, "on_each_pair's_order": {"agree": 1, "disagree": 0}}, "HSE06 against r²SCAN": {"on_each_member's_sign": {"agree": 2, "disagree": 0}, "on_each_pair's_order": {"agree": 1, "disagree": 0}, "mean_difference": 0.005, "mean_absolute_difference_as_percent_of_the_mean_size": 0.5, "mean_absolute_difference_in_changes_between_members_as_percent_of_their_mean_size": 5.3}, "PBEsol against r²SCAN": {"on_each_member's_sign": {"agree": 2, "disagree": 0}, "on_each_pair's_order": {"agree": 1, "disagree": 0}, "mean_difference": -0.08, "mean_absolute_difference_as_percent_of_the_mean_size": 8.0, "mean_absolute_difference_in_changes_between_members_as_percent_of_their_mean_size": 0.0}}}, {"quantity": "shift from the substrate's own line, of a surface atom that the species has changed, in eV", "methods_and_checks": ["Plane-wave PAW DFT in VASP 6.6.1, as the difference of total energies with and without a core hole, corrected on a surface for the hole's periodic images. Each functional takes the same structure, which r²SCAN+rVV10 in our DFT code relaxed, mostly from a learned potential's proposal. Each element's binding energies are tied to one measured line, so the functionals' agreement on their size shows little, and it's their changes between members that test them. The runs have a frozen core, and on our test molecules r²SCAN's 2p shifts of Al, Si, P and S were on average 6 to 7% larger than all-electron PySCF's, by up to 0.6 eV, and some metals' were off by as large a share or more. A small shift whose initial- and final-state parts nearly cancel can be off by a larger one. A member with unlike atoms of an element gives the sort that its note names. Unless the quantity names an element, that atom can be of another element from one member to the next, as the one that binds comes first. Outside metals each face has its own zero, its vacuum level, so a change of binding energy between faces includes that of their potentials, and spectra wouldn't show it as it stands. Members can differ in their site and coverage, and their own records have the known errors."], "members": [{"member": "Si(100)-(2×1), with one OH and one H on each dimer, and every OH on the same side of the row", "note": "2p3/2 of surface Si bonded to 3 Si, and to C of the species; its sort is unchecked against measurements", "r²SCAN": 0.3, "HSE06": 0.29, "PBEsol": 0.27}, {"member": "Si₀.₅Ge₀.₅(100), with OH on each dimer's Si and H on its Ge, on alternate sides of the row", "note": "2p3/2 of surface Si bonded to Si and 2 Ge, and to C of the species; its sort is unchecked against measurements", "r²SCAN": 0.27, "HSE06": 0.27, "PBEsol": 0.24}], "agreement": {"margin": 0.1, "all methods": {"on_each_member's_sign": {"agree": 2, "disagree": 0}, "on_each_pair's_order": {"agree": 0, "disagree": 0, "too_close_to_tell": 1}}, "HSE06 against r²SCAN": {"on_each_member's_sign": {"agree": 2, "disagree": 0}, "on_each_pair's_order": {"agree": 0, "disagree": 0, "too_close_to_tell": 1}, "mean_difference": -0.005, "mean_absolute_difference_as_percent_of_the_mean_size": 1.8, "mean_absolute_difference_in_changes_between_members_as_percent_of_their_mean_size": null}, "PBEsol against r²SCAN": {"on_each_member's_sign": {"agree": 2, "disagree": 0}, "on_each_pair's_order": {"agree": 0, "disagree": 0, "too_close_to_tell": 1}, "mean_difference": -0.03, "mean_absolute_difference_as_percent_of_the_mean_size": 10.5, "mean_absolute_difference_in_changes_between_members_as_percent_of_their_mean_size": null}}}]}